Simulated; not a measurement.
{"formula": "EuTeO4", "space_group": "P2", "property": "magnetic ground state among collinear orders", "method": {"name": "r²SCAN", "program": "dft", "known_error": "On compounds whose moments are Eu's in our tests, it told rightly whether a magnet has a net moment or is an antiferromagnet in 40 of 65, gave a net moment to 25 of the 51 antiferromagnets, and gave moments to all 6 that have no magnetic order. Its competing phases and elements may have used any of our builds. Put on one zero, their energies agreed within 0.13 meV per atom in nine of ten, but about one magnetic run in fifty ended in another state."}, "notes": ["The moments are spins alone, and a site's is that within a sphere whose radius is about 0.4 of its atom's shortest bond.", "A label such as Eu2 counts that element's sites, in the structure's order.", "The values with spin–orbit coupling rest on a further run, with no atom moved and the spins started along c. All the others leave it out.", "The polarisation is averaged over about 0.1 eV.", "r²SCAN can make the volume of a compound of divalent Eu 5% too small. It also binds trivalent Eu too weakly, by about 0.6 eV for each Eu atom beyond its usual error, in our test against measurement.", "r²SCAN can choose the wrong magnetic order in a metal."], "caution": "Some of these results are doubtful; see the notes after them.", "structure": {"cell": {"a": 5.262, "b": 12.783, "c": 5.342, "beta": 90.07}, "sites": [["Eu", "1a", 0, 0, 0], ["Eu", "1b", 0, 0.325, 0.5], ["Eu", "1c", 0.5, 0.4941, 0], ["Eu", "1d", 0.5, 0.821, 0.5], ["Te", "1a", 0, 0.736, 0], ["Te", "1b", 0, 0.5891, 0.5], ["Te", "1c", 0.5, 0.2307, 0], ["Te", "1d", 0.5, 0.084, 0.5], ["O", "2e", 0.1933, 0.4849, 0.3377], ["O", "2e", 0.1994, 0.7035, 0.329], ["O", "2e", 0.2194, 0.8405, 0.8673], ["O", "2e", 0.2341, 0.6093, 0.7714], ["O", "2e", 0.2611, 0.211, 0.2656], ["O", "2e", 0.2805, 0.9792, 0.367], ["O", "2e", 0.3009, 0.1162, 0.8291], ["O", "2e", 0.3117, 0.3352, 0.8319]], "relaxed_in": "r²SCAN", "starting_structure": "a guess, made by putting other elements into another crystal's structure, and relaxing or resizing it with learned potentials"}, "values": {"magnetic_order": "ferromagnetic", "kind_of_order_is_decided_in_this_method": false, "net_moment_μB_per_formula_unit": 6.0, "magnetisation_T": 0.78, "site_moments_μB": {"Eu2": 6.22, "Eu1": 6.26, "Eu3": 6.22, "Eu4": 6.26, "Te1": -0.08, "Te4": -0.07, "O4": -0.11, "O2": -0.12, "O5": -0.1, "O7": -0.12, "O3": -0.09, "O6": -0.08}, "spin_polarisation_at_fermi_level_percent": 100, "whole_band_gap_of_the_insulating_spin_eV": 2.41, "with_spin_orbit": {"sizes_of_spin_moments_μB": {"Eu": 6.21}, "net_spin_moment_μB_per_formula_unit": 5.98}, "without_it_on_the_same_k_points": {"sizes_of_spin_moments_μB": {"Eu": 6.24}, "net_spin_moment_μB_per_formula_unit": 6.0}, "list_of_orders_from_another_structure_or_filling": [{"order": "spins opposed in all of the Eu–Eu pairs at 4.33 Å, none at 5.18 Å and none at 7.04 Å", "energy_meV_per_magnetic_atom": -9.9}, {"order": "spins opposed in half of the Eu–Eu pairs at 4.33 Å, all at 5.18 Å and all at 7.04 Å", "energy_meV_per_magnetic_atom": -9.8}, {"order": "spins opposed in half of the Eu–Eu pairs at 4.33 Å, all at 5.18 Å and none at 7.04 Å", "energy_meV_per_magnetic_atom": -9.6}, {"order": "spins opposed in half of the Eu–Eu pairs at 4.33 Å, none at 5.18 Å and half at 7.04 Å", "energy_meV_per_magnetic_atom": -9.4}, {"order": "parallel spins", "energy_meV_per_magnetic_atom": 0}]}, "ground_state": {"method": "r²SCAN", "program": "dft", "energy_above_hull_meV_per_atom": 78}, "notes_on_the_results": {"notes": ["By their coarse meshes of k-points, the list's energies can be several meV off.", "The runs in the list of orders had another structure, spin state or filling of the orbitals than the ground state, so their energies don't measure the coupling of its spins.", "The crystal's structure is within 0.1 Å of space group P2_12_12.", "The crystal's relaxation began in space group Pbcn with 24 atoms in the primitive cell, and didn't keep that symmetry.", "Its Eu has a moment of about 6 μB, which marks it as trivalent, or nearly so. The real trivalent ion has no moment in its ground state, since its orbital moment, which is left out here, cancels its spin. r²SCAN also puts its one empty majority-spin 4f level at or just above the Fermi level, which closes any real gap or makes it far too narrow.", "The magnetic order is undecided, since an order that lay near or below parallel spins in rougher runs has no final run on this structure. The values are for the lowest that has one.", "This is the lowest state found from 11 collinear starts. The list's distances and energies, per Eu, are from rougher runs with fewer k-points, on the structure to which parallel spins first relaxed. With the two compared states relaxed and with the full k-points, the best other state (spins opposed in half of the pairs at 4.33 Å, none at 5.18 Å and half at 7.04 Å) lies 17.2 meV per Eu higher. The list leaves out further states, from −8.7 up.", "Parallel spins gain 100 meV per Eu by a distortion that changes the crystal's symmetry, to which an opposed order led. Much of that gain may come from another filling of the f orbitals, and not from the atoms' moves.", "Another order, which lay 9.8 meV per Eu below parallel spins in the rougher runs, has no final run on this state's structure. So their lead may be smaller.", "It is a half-metal, with its gap in the minority spin. r²SCAN puts europium's filled 4f states too high, which often closes a gap, and then makes its magnetic order and spin polarisation unreliable. In that functional the crystal's electrons nearly fill whole bands, so the real one may well be a semiconductor."]}}